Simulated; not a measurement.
{"formula": "La3CoRu", "space_group": "P2_1/m", "property": "electric field gradients and quadrupole couplings", "method": {"name": "r²SCAN", "program": "dft", "known_error": "In our tests on 74 crystals, none a known magnet or with a U, 83 quadrupole couplings lay typically 10% from the measured ones, but small ones can be far off, and in four salts with nearly degenerate d orbitals Fe's Mössbauer splittings were mostly 1.6 to 3 times too large."}, "notes": ["The gradients are for atoms at rest. Vzz is the tensor's principal value of largest size. A coupling is the size of eQVzz/h, for the isotope's tabulated quadrupole moment Q (Stone, IAEA, INDC(NDS)-0833, 2021). A site's number counts its element's sites in the structure's order.", "At La1, La2, La3 and Ru, a coarser mesh of k-points may change the gradient by up to a quarter, or by 0.04 × 10²¹ V/m² where it is small.", "The gradients are those of the magnetic state, whose order, uneven filling of the orbitals or slight distortion can give a site a gradient or an asymmetry that the structure's symmetry forbids. Where it makes a site's atoms differ, the largest is given. An NQR line leaves out the hyperfine field of that order, which would split it.", "The remaining notes are on the crystal's structure and ground state.", "r²SCAN puts the magnetic metals Cr, Fe and Co too low in energy beside many of their compounds, so one that has been made can seem unstable, most of all where that element is among its competing phases.", "r²SCAN can give a metal moments that are too large, or that the real one lacks, and can choose the wrong order."], "caution": "Some of these results are doubtful; see the notes after them.", "structure": {"cell": {"a": 7.151, "b": 4.659, "c": 8.401, "beta": 114.73}, "sites": [["La", "2e", 0.0407, 0.25, 0.3591], ["La", "2e", 0.3035, 0.25, 0.9517], ["La", "2e", 0.594, 0.25, 0.6873], ["Co", "2e", 0.9876, 0.25, -0.0121], ["Ru", "2e", 0.6935, 0.25, 0.3613]], "relaxed_in": "r²SCAN", "starting_structure": "a calculated one from the Alexandria database"}, "values": {"sites": {"La1": {"Vzz_1e21_V_per_m2": 20.0, "asymmetry": 0.36, "isotope": "139La", "quadrupole_coupling_size_MHz": 99.7, "highest_NQR_line_MHz": 21.1}, "La2": {"Vzz_1e21_V_per_m2": 14.1, "asymmetry": 0.11, "isotope": "139La", "quadrupole_coupling_size_MHz": 70.2, "highest_NQR_line_MHz": 15.0}, "La3": {"Vzz_1e21_V_per_m2": 5.7, "asymmetry": 0.7, "isotope": "139La", "quadrupole_coupling_size_MHz": 28.4, "highest_NQR_line_MHz": 5.77}, "Co": {"Vzz_1e21_V_per_m2": 6.3, "asymmetry": 0.91, "Vzz_axis": "towards a neighbouring La", "isotope": "59Co", "quadrupole_coupling_size_MHz": 64.0, "highest_NQR_line_MHz": 12.5}, "Ru": {"Vzz_1e21_V_per_m2": 13.4, "asymmetry": 0.81, "isotope": "101Ru", "quadrupole_coupling_size_MHz": 149, "highest_NQR_line_MHz": 40.8}}}, "ground_state": {"method": "r²SCAN", "program": "dft", "energy_above_hull_meV_per_atom": 82, "magnetic_order": "antiferromagnetic", "kind_of_order_is_decided_in_this_method": false}, "notes_on_the_results": {"notes": ["By Löwdin's projections, Co's d orbitals hold 7.86 electrons, and dxy + dx²−y² − (dxz + dyz)/2 − dz² is −0.08, with z along the axis of Vzz. These counts move charge from anions to cations, so they compare only between sites with like neighbours, and to about 0.03 electron. A positive imbalance makes Vzz more positive, but uneven p orbitals, which aren't counted, often outweigh it.", "Where the asymmetry is near 1, Vzz's sign and axis say little.", "The remaining notes are on the crystal's structure and ground state.", "The magnetic order is undecided, since the lowest states are too close to rank with confidence."]}, "run_times": {"this_property": ["r²SCAN single point with electric field gradients, 2 runs (20 atoms, spin-polarised): 1.7 min (180 k-points) and 2.4 min (392 k-points) on 16 vCPUs (AMD EPYC).", "r²SCAN single point (20 atoms, 180 k-points, spin-polarised): 1.7 min on 16 vCPUs (AMD EPYC).", "Together these used 94 vCPU-minutes."]}}